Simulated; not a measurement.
{"formula": "NaTlPb2Br6", "space_group": "R3", "property": "relaxed structure and formation energy", "method": {"name": "r²SCAN+rVV10", "program": "dft"}, "notes": ["A learned potential took the relaxation's first steps, and DFT finished it. No distortion of lower symmetry was looked for, except any that an order of spins or orbitals brings, so the crystal may be unstable against one.", "The values with spin–orbit coupling rest on a further run, with no atom moved. All the others leave it out. In our tests on four compounds of Pb, formation energies lay 0.12 eV per atom below measured enthalpies on average without the coupling, and 0.03 below with it.", "The hull is built from a list of measured and predicted phases of these elements, in the same method. Most of those were relaxed by a learned potential and then loosely by DFT, which in a few left the potential's cell as it was.", "Without spin–orbit coupling, which lowers free atoms of Tl, Pb, Bi and Po, the cohesive energy is too high.", "A label such as Pb1 counts that element's sites, in the structure's order.", "The formation energy is relative to bcc Na, hcp Tl, fcc Pb and solid Br₂.", "Our list of phases has no other structure of this formula, so none was compared.", "Without spin–orbit coupling, the gap in r²SCAN+rVV10 of a halide of Tl or Pb is typically about 10% too narrow.", "With spin–orbit coupling a gap in r²SCAN+rVV10 is usually too narrow, so it needn't be nearer the real one than the gap without."], "values": {"formation_energy_eV_per_atom": -1.138, "energy_above_hull_meV_per_atom": 63, "cohesive_energy_eV_per_atom": 3.0, "band_gap_eV": 3.04, "gap_is_direct": false, "least_direct_gap_eV": 3.09, "density_g_per_cm3": 5.27, "volume_Å3_per_atom": 35.35, "magnetic_order": "none", "formation_energy_with_spin_orbit_eV_per_atom": -1.064, "band_gap_with_spin_orbit_eV": 2.01, "least_direct_gap_with_spin_orbit_eV": 2.02, "dimensions_of_bonding": 3, "is_polar": true, "nearest_neighbours_Å": {"Na–Br": 2.96, "Pb–Br": 2.98, "Tl–Br": 3.22}, "neighbours": {"Na": "6 Br (3 at 2.96 and 3 at 3.02 Å) [NaBr₆ octahedron, angles 80 to 101°]", "Tl": "6 Br (3 at 3.22 and 3 at 3.39 Å) [TlBr₆ octahedron, angles 77 to 109°]", "Pb1": "6 Br (3 at 3.02 and 3 at 3.03 Å) [PbBr₆ octahedron, angles 80 to 100°]", "Pb2": "6 Br (3 at 2.98 and 3 at 3.04 Å) [PbBr₆ octahedron, angles 82 to 95°]", "Br1": "1 Na at 2.96 Å, 2 Pb at 3.02 and 3.04 Å and 1 Tl at 3.39 Å", "Br2": "2 Pb at 2.98 and 3.03 Å, 1 Na at 3.02 Å and 1 Tl at 3.22 Å"}, "lowest_mixture_of_other_formulas": [{"formula": "TlPb2Br5", "space_group": "P2_1/c", "share_of_atoms": 0.8, "formation_energy_eV_per_atom": -1.051, "structure_is_from": "the Materials Project"}, {"formula": "NaBr", "space_group": "Fm-3m", "share_of_atoms": 0.2, "formation_energy_eV_per_atom": -1.8, "structure_is_from": "the Materials Project"}], "energy_above_that_mixture_meV_per_atom": 63}, "structure": {"cell": {"a": 7.75, "c": 20.39}, "sites": [["Na", "3a", 0, 0, 0], ["Tl", "3a", 0, 0, 0.4855], ["Pb", "3a", 0, 0, 0.1989], ["Pb", "3a", 0, 0, 0.6894], ["Br", "9b", 0.0157, 0.3535, 0.2672], ["Br", "9b", 0.0695, 0.7122, 0.7659]], "relaxed_in": "r²SCAN+rVV10", "before_relaxation": {"source": "a calculated one from the Alexandria database", "space_group": "R3", "cell": {"a": 7.864, "c": 20.924}, "sites": [["Na", "3a", 0, 0, 0], ["Tl", "3a", 0, 0, 0.4888], ["Pb", "3a", 0, 0, 0.1981], ["Pb", "3a", 0, 0, 0.6917], ["Br", "9b", 0.0229, 0.3487, 0.2701], ["Br", "9b", 0.0684, 0.7104, 0.766]]}}, "notes_on_the_results": {"notes": ["Through its 6 Br, Na shares a face with 1 Pb, edges with 3 Pb, and corners with 6 Tl and 3 Pb. Through its 6 Br, Tl shares a face with 1 Pb, edges with 3 Pb, and corners with 6 Na and 3 Pb. Through its 6 Br, Pb1 shares a face with 1 Na, edges with 3 Tl, and corners with 3 Na and 6 Pb (Pb–Br–Pb 130 to 145°). Through its 6 Br, Pb2 shares a face with 1 Tl, edges with 3 Na, and corners with 3 Tl and 6 Pb (Pb–Br–Pb 130 to 145°).", "No moments survive from a start with parallel spins.", "The band gap is indirect, from Γ to a point near k = (0.07, 0.09, 0.31). At their nearest, the two edges' k-points lie 0.16 Å⁻¹ apart. The least direct gap lies at a point near k = (0.02, 0.02, 0.11). Here k is in the reciprocal axes of the conventional cell."], "on_the_method": {"known_error": "On compounds with a large volume per atom in our tests, it missed measured formation enthalpies by 0.06 eV per atom and volumes by 1.7% on average. Its competing phases and elements may have used any of our builds. Put on one zero, their energies agreed within 0.13 meV per atom in nine of ten, but about one magnetic run in fifty ended in another state."}}, "run_times": {"relaxation_and_ground_state": ["The learned potential PET-MAD, first guess at the structure, which DFT may not use (10 atoms): 10 s on 4 vCPUs (Intel Xeon).", "r²SCAN+rVV10 single point, 2 runs (10 atoms): 7 s (16 k-points) and 16 s (3×3×3 k-mesh, spin-polarised) on 4 vCPUs (Intel Xeon).", "r²SCAN+rVV10 relaxation (10 atoms, 3×3×3 k-mesh, 9 steps): 14 s on 4 vCPUs (AMD EPYC).", "r²SCAN+rVV10 relaxation (10 atoms, 5×5×5 k-mesh, 2 steps): 4 s on 16 vCPUs (AMD EPYC).", "r²SCAN+rVV10 single point with band energies, 3 runs (10 atoms, 3×3×3 k-mesh): from 4 s (bands at 53 k-points) to 10 s (bands at 56 k-points) on 16 vCPUs, summing to 21 s.", "r²SCAN+rVV10 single point with band energies, 2 runs (10 atoms, 3×3×3 k-mesh): 12 s (bands at 11 k-points) and 15 s (bands at 21 k-points) on 4 vCPUs (Intel Xeon).", "r²SCAN+rVV10+SOC single point with band energies, 2 runs (10 atoms, 16 k-points): 10 s (bands at 10 k-points) and 12 s (with a search for the band edges over many further k-points) on 16 vCPUs (Intel Xeon).", "Together these used 17 vCPU-minutes."]}}